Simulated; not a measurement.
{"formula": "MgBeSn2P4", "space_group": "I-4", "property": "point defect", "of": {"defect": "Al on Be's site"}, "method": {"name": "HSE06 supercell at one k-point, with the atoms held where r²SCAN left them after a search in PBEsol, and corrected for its size", "program": "VASP 6.6.1, with our DFT code for the band gap and the permittivities, and pydefect 0.10.1 for the correction", "known_error": "Twenty donors' levels were 0.13 eV from measured ones on average, but the eight deeper than 0.1 eV were 0.3 off and the worst 1.2."}, "notes": ["Charges from +1 to −1 were calculated, in a supercell of 48 atoms whose images lie 10.5 Å apart. There, at one mean-value k-point, away from Γ, VASP relaxed eleven defect structures with PBEsol, and then, with r²SCAN, the best at each charge that the defect held. A relaxation stops, often at its first step in the second functional, once it is predicted to gain under 4 meV more in the first or 8 meV in the second, and that gain is counted. One that runs out of steps may have up to 50 meV left. The size correction (after Kumagai and Oba) uses a static permittivity of 11.4 to 11.7 by axis.", "Only the nearest neighbours are listed, so longer bonds may be left out.", "A shallow level's depth isn't the hybrid's own, since the model takes its mass and permittivity from the study in r²SCAN.", "The remaining notes are on the crystal's structure and ground state.", "The gap in r²SCAN is typically 20 to 30% too narrow, by our tests."], "caution": "Some of these results are doubtful; see the notes after them.", "structure": {"cell": {"a": 5.613, "c": 11.34}, "sites": [["Mg", "2a", 0, 0, 0], ["Be", "2c", 0, 0.5, 0.25], ["Sn", "2b", 0, 0, 0.5], ["Sn", "2d", 0, 0.5, 0.75], ["P", "8g", 0.2251, 0.2739, 0.1346]], "relaxed_in": "r²SCAN", "starting_structure": "a calculated one from the Open Quantum Materials Database"}, "values": {"host_band_gap_eV": 1.88, "stable_charges": [1, 0], "further_charges_may_be_stable": true, "transition_levels": [{"charges": "+1/0", "above_valence_band_eV": 1.85, "below_conduction_band_eV": 0.03, "kind": "shallow donor"}]}, "ground_state": {"method": "r²SCAN", "program": "our DFT code", "energy_above_hull_meV_per_atom": 30, "magnetic_order": "none"}, "notes_on_the_results": {"notes": ["VASP then ran HSE06 on two of the defect's structures and on the perfect cell, with the atoms held. Those are the states that were stable in r²SCAN or might become so, and the hybrid hasn't tested any other charge. The valence-band top is the perfect cell's highest level, moved by r²SCAN's step from its k-point to the true top, and the gap of 1.9 eV is HSE06's by our DFT code. These values leave out spin–orbit coupling, which narrows the ground state's gap by 0.02 eV.", "The study in r²SCAN has these doubts. At a charge of −1, but for the move of the conduction-band bottom to HSE06's, electrons are bound hardly more deeply than in the perfect crystal, if at all, and may lie on the host. So that charge isn't counted. Whether a charge more negative than +1 is stable isn't known, since that turns on an energy that this method can't give. The hybrid ran only on its structures, so a level beside a charge of −1 isn't settled here either.", "As the Fermi level rises through the gap, the defect's charge goes from +1 to 0. (+1/0) is shallow: no deeper state of its electron was found, and a hydrogen-like model with a calculated band mass of 0.28 free-electron masses binds it by roughly 0.029 eV. No negative state was found to be stable in the gap (though the crossing (+1/−1) lies only 0.03 eV inside the conduction band).", "Counting from the valence-band top, the study from r²SCAN's energies, in the same gap, has (+1/−1) at 1.83 eV. Not all of that study's levels are settled.", "At a charge of +1, it has 4 P at 2.36 Å, where Be had 4 P at 2.22 Å.", "At a charge of −1 the extra electrons spread widely from each of the search's usual starting structures that settled in PBEsol, whose conduction band lies too low. So four distorted starting structures were relaxed again at a k-point where that band lies 0.30 eV higher. The lowest structure that kept those electrons localised was relaxed in r²SCAN at the usual k-point, and kept them there too."]}, "run_times": {"this_property": ["Our DFT code, r²SCAN single point (8 atoms, 4×4×4 k-mesh): 4 s on 4 vCPUs (AMD EPYC).", "Our DFT code, HSE06 single point with band energies (8 atoms, 75 k-points, bands at 3 k-points): 85 s on 16 vCPUs (Intel Xeon).", "Our DFT code, r²SCAN single point with band energies (8 atoms, 5×5×5 k-mesh, bands at 4 k-points): 6 s on 4 vCPUs (Intel Xeon 6975P-C).", "Our DFT code, r²SCAN DFPT Γ-point phonons, permittivity and Born charges with their ground state (8 atoms, 75 k-points, further k-points of its own for the field's response): 62 s on 4 vCPUs (Intel Xeon Platinum 8488C).", "pydefect, finite-size charge corrections, 13 runs: 2 to 3 s each on 4 vCPUs, summing to 28 s.", "Its runs, timed or not, include those on the perfect crystal, and the semilocal search for the defect's structures."]}}